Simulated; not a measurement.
{"formula": "YSi", "space_group": "Cmcm", "property": "Raman spectrum", "method": {"name": "harmonic modes at Γ, from force constants by perturbation theory in r²SCAN", "program": "The DFT code, with our own scripts for the modes and their symmetries", "known_error": "In our tests on 8 metals, half of 23 measured Raman lines were met within 2.1%, but three were 13 to 15% off."}, "notes": ["The lines' areas aren't calculated.", "The k-points can move a metal's low modes far: in our tests a denser mesh raised one by half in one metal, and made a large imaginary one real in another."], "caution": "Some of these results are doubtful; see the notes after them.", "values": {"lines_allowed_by_symmetry": 6, "strongest_line_cm-1": null, "strongest_line_percent_of_area": null, "strongest_line_efficiency_1e-9_per_cm_per_sr": null, "total_efficiency_1e-9_per_cm_per_sr": null, "lines": [{"frequency_cm-1": 155, "symmetry": "B1g", "kinetic_energy_and_motion": "Y 86%"}, {"frequency_cm-1": 156, "symmetry": "B3g", "kinetic_energy_and_motion": "Y 98%"}, {"frequency_cm-1": 168, "symmetry": "Ag", "kinetic_energy_and_motion": "Y 98%"}, {"frequency_cm-1": 286, "symmetry": "B1g", "kinetic_energy_and_motion": "Si 86%"}, {"frequency_cm-1": 334, "symmetry": "Ag", "kinetic_energy_and_motion": "Si 98%; stretches Si–Si"}, {"frequency_cm-1": 339, "symmetry": "B3g", "kinetic_energy_and_motion": "Si 98%; stretches Si–Si"}], "optical_modes_by_where_symmetry_allows_them": {"Raman": "2Ag + 2B1g + 2B3g", "infrared": "B1u + B2u + B3u"}}, "structure": {"cell": {"a": 4.287, "b": 10.561, "c": 3.84}, "sites": [["Y", "4c", 0, 0.1404, 0.25], ["Si", "4c", 0, 0.4244, 0.25]], "relaxed_in": "r²SCAN", "starting_structure": "a calculated one from the Materials Project"}, "ground_state": {"method": "r²SCAN", "program": "dft", "energy_above_hull_meV_per_atom": 0, "magnetic_order": "none"}, "notes_on_the_results": {"notes": ["In r²SCAN the crystal has no gap, so any laser would be in resonance.", "A separate calculation of its harmonic spectrum, by frozen waves, found no imaginary mode at its own wavevectors."]}, "run_times": {"this_property": ["r²SCAN DFPT Γ-point phonons with their ground state (4 atoms, 2,304 k-points): 65 s on 16 vCPUs (AMD EPYC)."]}}